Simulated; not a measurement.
{"formula": "CsGdCdO3", "space_group": "Cmcm", "property": "magnetic ground state among collinear orders", "method": {"name": "r²SCAN", "program": "dft", "known_error": "On compounds whose moments are Gd's in our tests, it told rightly whether a magnet has a net moment or is an antiferromagnet in 74 of 88, and gave a net moment to 14 of the 68 antiferromagnets. Its competing phases and elements may have used any of our builds. Put on one zero, their energies agreed within 0.13 meV per atom in nine of ten, but about one magnetic run in fifty ended in another state."}, "notes": ["The moments are spins alone, and a site's is that within a sphere whose radius is about 0.4 of its atom's shortest bond.", "The gap in r²SCAN is typically 20 to 30% too narrow, by our tests."], "caution": "Some of these results are doubtful; see the notes after them.", "structure": {"cell": {"a": 3.69, "b": 14.378, "c": 9.363}, "sites": [["Cs", "4c", 0, 0.3049, 0.25], ["Gd", "4a", 0, 0, 0], ["Cd", "4c", 0, 0.5792, 0.25], ["O", "4c", 0, 0.9801, 0.25], ["O", "8f", 0, 0.3995, 0.5295]], "relaxed_in": "r²SCAN", "starting_structure": "a calculated one from the Open Quantum Materials Database"}, "values": {"magnetic_order": "antiferromagnetic", "kind_of_order_is_decided_in_this_method": true, "net_moment_μB_per_formula_unit": 0.0, "site_moments_μB": {"Gd": [6.87, -6.87]}, "list_of_orders": [{"order": "the ground state's order (spins opposed in all of the Gd–Gd pairs at 3.69 Å, all at 4.68 Å, none at 7.38 Å and half at 7.42 Å)", "energy_meV_per_magnetic_atom": -2.8}, {"order": "spins opposed in all of the Gd–Gd pairs at 3.69 Å, half at 4.68 Å, none at 7.38 Å and half at 7.42 Å", "energy_meV_per_magnetic_atom": -2.5}, {"order": "spins opposed in all of the Gd–Gd pairs at 3.69 Å, none at 4.68 Å, none at 7.38 Å and half at 7.42 Å", "energy_meV_per_magnetic_atom": -2.3}, {"order": "spins opposed in half of the Gd–Gd pairs at 3.69 Å, all at 4.68 Å, all at 7.38 Å and 3/4 at 7.42 Å", "energy_meV_per_magnetic_atom": -1.6}, {"order": "parallel spins", "energy_meV_per_magnetic_atom": 0}]}, "ground_state": {"method": "r²SCAN", "program": "dft", "energy_above_hull_meV_per_atom": 90}, "notes_on_the_results": {"notes": ["By their coarse meshes of k-points, the list's energies can be several meV off.", "Spins are opposed in all of the Gd–Gd pairs at 3.69 Å and in all at 4.68 Å. The spins form alternating (112) layers, 2.8 Å apart. The pairs that O bridges at over 140° are Gd–O–Gd at 4.68 Å (166°), all opposed.", "This is the lowest state found from ten collinear starts. The list's distances and energies, per Gd, are from rougher runs with fewer k-points, on the structure relaxed from parallel spins. With the full k-points, and relaxed only where that promised a gain, this state lies 2.8 meV per Gd below parallel spins. Relaxing this order promised next to no gain, so its structure is the one to which the parallel start relaxed. The list leaves out further states, from −0.5 up."]}}